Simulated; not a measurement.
{"formula": "HgUO2(TeO3)2", "space_group": "C2/m", "property": "one free layer's structure and bands, and the energy to peel it off the crystal", "method": {"name": "r²SCAN+rVV10, with HSE06 for the gap that is marked so", "program": "dft", "known_error": "In our tests its exfoliation energies lay within the wide scatter of measurements for three crystals and 35% under the one measurement for a fourth, the gaps of 11 monolayers were on average a fifth narrower than tunnelling spectra give on a substrate (which itself narrows them), and the ionisation energies of three dichalcogenides were within 0.15 eV of the usual values on a substrate, so that with the narrow gaps their affinities came out 0.4 to 0.6 eV too large, while wide-gap BN's ionisation energy was 1.5 eV too small. Those tests were all without HSE06."}, "notes": ["X lies along the layer's a, and Y along its b.", "The layer's other figures leave out spin–orbit coupling.", "The shortest contact between the crystal's layers is Te–O.", "The layer was relaxed with about 14 Å of vacuum between its images, keeping its symmetry, and wasn't tested for distortions or unstable vibrations. Its cell is converged to about 0.3% by its stress, with any steps made between relaxations in fixed cells.", "The space group and the ground state are the bulk crystal's, as are the sizes of the errors in the later notes, though their warnings about the method hold for the layer too.", "The remaining notes are on the crystal's structure and ground state.", "Where empty 5f levels set the gap, that in r²SCAN+rVV10 can be far narrower than a hybrid functional's, and we haven't tested it against measurement.", "With spin–orbit coupling a gap in r²SCAN+rVV10 is usually too narrow, so it needn't be nearer the real one than the gap without."], "caution": "Some of these results are doubtful; see the notes after them.", "structure": {"free_layer": {"layer_group_in_its_standard_setting": "p2/m11", "cell": {"a": 5.191, "b": 6.186, "gamma": 90.0}, "columns": ["element", "x", "y", "height_Å"], "atoms": [["Hg", 0.0, 0.5, 0.0], ["U", 0.5, 0.0, 0.0], ["Te", 0.4929, 0.5, -2.384], ["Te", 0.5071, 0.5, 2.384], ["O", 0.8401, 0.5, -1.917], ["O", 0.3587, 0.2782, -1.335], ["O", 0.3587, 0.7218, -1.335], ["O", 0.7932, 0.0, -0.931], ["O", 0.2068, 0.0, 0.931], ["O", 0.6413, 0.2782, 1.335], ["O", 0.6413, 0.7218, 1.335], ["O", 0.1599, 0.5, 1.917]], "relaxed_in": "r²SCAN+rVV10"}, "bulk_crystal": {"cell": {"a": 12.568, "b": 5.942, "c": 5.453, "beta": 112.2}, "sites": [["Hg", "2a", 0, 0, 0], ["U", "2d", 0, 0.5, 0.5], ["Te", "4i", 0.2148, 0, 0.7047], ["O", "4i", 0.1616, 0, 0.9862], ["O", "4i", 0.4328, 0, 0.1437], ["O", "8j", 0.1225, 0.2269, 0.4844]], "relaxed_in": "r²SCAN+rVV10", "starting_structure": "a calculated one from the Alexandria database"}}, "values": {"exfoliation_energy_meV_per_Å2": 42.7, "exfoliation_energy_meV_per_atom": 115, "layer_band_gap_eV": 2.67, "layer_gap_is_direct": null, "layer_least_direct_gap_eV": 2.68, "layer_least_direct_gap_at": "X", "layer_band_gap_hse06_eV": 4.31, "layer_band_gap_with_spin_orbit_eV": 2.41, "layer_ionisation_energy_eV": 5.72, "layer_electron_affinity_eV": 3.05, "layer_magnetic_order": "none", "layer_thickness_between_outermost_nuclei_Å": 4.77, "layer_strain_when_freed_percent": {"least": -4.8, "greatest": 4.1}, "layer_spacing_in_the_crystal_Å": 5.82, "shortest_contact_between_layers_Å": 2.88}, "ground_state": {"method": "r²SCAN+rVV10", "program": "dft", "energy_above_hull_meV_per_atom": 29, "magnetic_order": "none"}, "notes_on_the_results": {"notes": ["The layer's gap comes out indirect, with its valence top at X and its conduction bottom at S, but by under 0.1 eV, too little for the method to settle.", "In HSE06, by the DFT code, at the same positions and without spin–orbit coupling, the layer's gap is 4.31 eV, direct or nearly so. Spin–orbit coupling, which is left out, may narrow this gap, as it does those of UO₃'s forms by 0.4 to 1.0 eV (Wei et al., 2025). Without it, HSE06's gaps for four of those are 0.3 to 1.3 eV wider than the measured ones. A uranyl group also absorbs light from about 2.5 eV (Skrodzki et al., 2018, Sci. Rep. 8, 11629), by an excitation within the group, which a band gap leaves out. The crystal's gap in HSE06 is 3.87 eV.", "In the DFT code's r²SCAN+rVV10, the layer's gap is 2.41 eV with spin–orbit coupling and 2.67 eV without."]}, "run_times": {"this_property": ["r²SCAN+rVV10 single point, 5 runs (12 atoms): from 18 s to 50 s (both of those: 100 k-points) on 4 vCPUs (Intel Xeon), summing to 2.5 min.", "r²SCAN+rVV10 single point (12 atoms, 100 k-points): 13 s on 16 vCPUs (Intel Xeon).", "r²SCAN+rVV10 relaxation in a fixed cell, 6 runs (12 atoms, 20 k-points, cell with vacuum): from 18 s (7 steps) to 29 s (8 steps) on 16 vCPUs (Intel Xeon), summing to 2.0 min.", "r²SCAN+rVV10 single point with band energies, 6 runs (12 atoms, cell with vacuum): from 8 s (16 k-points, bands at 42 k-points) to 25 s (16 k-points, bands at 30 k-points) on 16 vCPUs, summing to 2.0 min.", "HSE06 single point with band energies (12 atoms, 18 k-points, bands at 6 k-points): 3.1 min on 32 vCPUs (Intel Xeon).", "HSE06 single point with band energies (12 atoms, 48 k-points, bands at 1 k-point): 72 s on 16 vCPUs (Intel Xeon).", "r²SCAN+rVV10+SOC single point with band energies, 2 runs (12 atoms, 12 k-points, cell with vacuum): 28 s (bands at 14 k-points) and 49 s (with a search for the band edges over many further k-points) on 16 vCPUs (Intel Xeon).", "Together these used 3.6 vCPU-hours."]}}